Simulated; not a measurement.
{"defect": "a vacancy of O", "place": "0.8 Å into the amorphous Al₂SiO₅ from interface 1, the Ga face, (0001), of GaN under Al₂SiO₅", "stack": "Al₂SiO₅ on GaN(0001)", "series": ["the O vacancy in a stack of Al₂SiO₅ on GaN(0001), by its depth at interface 1, the Ga face, (0001), of GaN under Al₂SiO₅"], "model": "The clean cell has 275 atoms and is 11.5 × 11.5 Å in the plane. It repeats 13 Å of GaN and 11 Å of amorphous Al₂SiO₅, with no vacuum. The cell is a periodic stack of 13 Å of GaN(0001), at its own r²SCAN lattice in the plane, and 11 Å of amorphous Al₂SiO₅, of about 2.8 g/cm³. The channel's two faces have 14 Ga–O, 7 N–Al, 5 N–Si, 3 N–H and 1 Ga–H bonds. The film has just enough oxygen to close every shell. The learned potentials NEP89 and PET-MAD melted the film and cooled it over about 110 ps, with restraints that kept the faces' chosen bonds, the layers and a small dipole, and kept it from crystallising. It was chosen from several such quenches for a clean gap and a weak field in the channel, in r²SCAN. r²SCAN made and undid 12 defects in it, to let it settle, and relaxed its atoms and its period. A real interface has many local structures, and this is only one model.", "method": "Plane-wave PAW DFT in our DFT code, with waves that fade out about a cutoff of 510 eV and end at 561, the one k-point (¼, ¼, ¼) and 0.01 eV of Gaussian smearing. The meta-GGA r²SCAN and the screened hybrid HSE06 each relaxed all the atoms, at a fixed lattice. The learned potential PET-MAD, which knows no charge, relaxed 56 starts near this site and proposed 18 forms. Rough neutral single points, and then the relaxed states' orbitals, suggested which charges could be stable with the Fermi level between about -0.8 and 4.8 eV on HSE06's scale below. No charge past ±4 was tried, nor past ±2 in a cell that differs from the clean one only by an O atom or an added H. r²SCAN relaxed the likeliest forms, and some that were built by rule, with the charge +2, +1 or 0. In each charge that it held, it also relaxed any new form among the lowest two that another learned potential found from those forms and 32 or more distortions. That search had two rounds, whose starts and forms are counted together, repeats included. The second had more and other distortions, and handed up to twice as many forms to r²SCAN. HSE06 relaxed the lowest of them and further starts, with the charge +2, +1 or 0. Each charge's lowest state was then solved again, in every functional, with a free spin and a search for lower electronic states. A charge counts only if it stays at the defect. Its periodic images are removed by this study's own solution of Komsa and Pasquarello's model, with a Gaussian charge and a fitted dipole between layers of calculated permittivity, lined up at the far atoms. As a check, HSE06 relaxed each state again in a cell of twice the area, without that search. A layer's band edges are calculated apart, in the same functional on a k-mesh, and lined up by the potential at its inner atoms. They are the bulk material's, and lack a thin layer's confinement, though a monolayer's are those of the lone sheet. A crystal's have r²SCAN's shift from spin–orbit coupling, which nothing else has, and a glass's lie in the tails of its bands. No energy has vibrations or temperature.", "known_errors": "Against 10 measured levels of dangling bonds at Si and SiC under SiO₂, HSE06 was 0.58 eV off on average (28% of the gap). That failed our check, as it did no better between like cases than predicting no change. On Si its +1/0 levels were on average 0.31 eV too low (28%), and its 0/−1 levels 0.13 eV too high (12%). On SiC those of a C adatom over a second-layer C, which may not be the measured centre, were 2.01 eV too high (62%). On the hollow site, which was tried afterwards, its +1/0 level was 0.43 eV too low (13%), and its 0/−1 level 0.92 eV too high (28%). Against 46 measured levels of main-group defects in bulk crystals, placed in the middle of such stacks' channels, HSE06 gave a value for 43, and was 0.13 eV off on average (7% of the gap). That missed our marks, but beat predicting no change between like cases. Against 24 measured levels of transition metals placed likewise, HSE06 was 0.18 eV off on average (13% of the gap). That passed our check. Against 9 measured levels in insulators, which are less surely assigned, HSE06 gave a value for 7, and was 0.54 eV off on average (8% of the insulator's calculated gap), mostly too low. That missed our marks, but beat predicting no change between like cases. Against 36 measured valence offsets at insulators, HSE06 was 0.73 eV off on average (36% of their size), mostly too low. That missed our marks, but beat predicting no change between like cases. HSE06's isotropic hyperfine couplings were a median of 22% from 9 measured ones. That missed our marks, but beat predicting no change between like cases. A 4×4 k-mesh moved r²SCAN's formation energies of seven defects by up to 0.03 eV (about 1%) in a stack on Si that is 12 Å wide, and a Si vacancy's by 0.18 eV (about 5%) in one of 11 Å. The search for forms had one round unless the method says two, and it can miss a lower one, above all in a glass. After one round, a harder search put some charge over 0.1 eV lower in r²SCAN in 18 of 70 random defects, by 0.55 eV on average (19% of those formation energies) and up to 1.3. After two, a third round did so in 8 of 50 others, by 0.47 eV on average (23% of those formation energies) and up to 1.0. A state with fewer than two unpaired electrons had our DFT code's light search for lower electronic states, and its standard one lowered none of 180 such states. In 139 defects, VASP's r²SCAN levels on the same structures differed by 0.02 eV on average (0.8% of the first layer's HSE06 gap).", "notes": ["No vacancy was annealed. An ionic glass can close up around an ionised one, so charge +2 may reach lower forms, which would raise its levels. In two bulk cells of amorphous IGZO, anneals gained 0.5 to 0.9 eV, though much of that may have been the glass's own ageing.", "The defect may have further levels in its own layer's wider gap, since a charge whose orbital lies in the bands of GaN can't be kept on it here."], "conventions": "Edges, levels and orbitals count from each functional's own valence edge of GaN, where that layer comes nearest to the defect. A formation energy has the Fermi level there, and exchanges atoms with O₂ molecules. Atoms keep their numbers in the clean stack. The near atoms' places count from the defect's centre, with z across the layers. Each is at its periodic image nearest that, so a bond may cross the cell's edge. An IAO charge is an atom's charge in our DFT code's intrinsic atomic orbitals. A distortion includes any shift of whole layers against each other, which so small a cell can exaggerate.", "the_site_in_the_clean_stack_in_HSE06": {"atoms": [{"atom": "O160", "bonds_angstrom": ["Al 1.781", "Ga 1.849", "Al 1.895"], "bond_angles_degrees": [112.8, 115.7, 131.2], "iao_charge": -0.84}], "distances_between_its_neighbours_angstrom": [3.02, 3.17, 3.35]}, "band_edges_eV": {"HSE06": {"GaN": {"valence": 0.0, "conduction": 3.21}, "amorphous Al₂SiO₅": {"valence": -0.8, "conduction": 4.92}}, "HISS": {"GaN": {"valence": 0.0, "conduction": 4.06}, "amorphous Al₂SiO₅": {"valence": -1.04, "conduction": 5.72}}, "TASK": {"GaN": {"valence": 0.0, "conduction": 3.11}, "amorphous Al₂SiO₅": {"valence": -0.63, "conduction": 5.88}}, "r²SCAN": {"GaN": {"valence": 0.0, "conduction": 2.36}, "amorphous Al₂SiO₅": {"valence": -0.52, "conduction": 4.1}}, "G₀W₀ from HSE06, in the bulk crystal, on HSE06's scale, with no like correction to the defect's levels": {"known_error": "G₀W₀'s edges aren't shown to be better than the hybrids'. It has no vertex terms or vibrations, its gap of Si is 1.41 eV, or 26% over the 1.12 measured at room temperature, and a start from r²SCAN made seven crystals' gaps 6 to 15% narrower.", "GaN": {"valence": -0.8, "conduction": 3.11}}}, "lowest held charges as the Fermi level rises through the gap of GaN": {"HSE06": ["+2", "+1", "0"], "HISS": ["+2", "+1", "0"], "TASK": ["+2", "+1", "0"], "r²SCAN": ["+2", "+1", "0"]}, "charge_transition_levels": [{"charges": "+2/+1", "eV": {"HSE06": 2.48, "HISS": 2.94, "TASK": 1.88, "r²SCAN": 1.81}, "against GaN": {"in the gap": ["HSE06", "HISS", "TASK", "r²SCAN"]}, "in_HSE06": {"both_charges_can_be_the_lowest": true, "mass_weighted_distortion_angstrom_root_u": 4.4, "from the edges of GaN, eV": {"over_valence": 2.48, "under_conduction": 0.73}, "from the edges of amorphous Al₂SiO₅, eV": {"over_valence": 3.28, "under_conduction": 2.44}, "at the fixed atoms of charge +1": {"vertical_level_eV": 1.17, "relaxation_energy_eV": 1.31}, "eV in a cell of twice the area": 2.47}}, {"charges": "+1/0", "eV": {"HSE06": 2.73, "HISS": 3.28, "TASK": 2.22, "r²SCAN": 2.19}, "against GaN": {"in the gap": ["HSE06", "HISS", "TASK", "r²SCAN"]}, "in_HSE06": {"both_charges_can_be_the_lowest": true, "mass_weighted_distortion_angstrom_root_u": 8.8, "note": "The two charges differ in their bonds, so the distortion and any relaxation energy include that rebonding, which may have a barrier.", "from the edges of GaN, eV": {"over_valence": 2.73, "under_conduction": 0.48}, "from the edges of amorphous Al₂SiO₅, eV": {"over_valence": 3.53, "under_conduction": 2.19}, "at the fixed atoms of charge +1": {"vertical_level_eV": 3.74, "relaxation_energy_eV": 1.01}, "at the fixed atoms of charge 0": {"vertical_level_eV": 1.29, "relaxation_energy_eV": 1.44}, "eV in a cell of twice the area": 2.84}}], "U = E(q+1) + E(q−1) − 2E(q), in eV, by q": {"+1": {"HSE06": 0.25, "HISS": 0.34, "TASK": 0.34, "r²SCAN": 0.39}}, "charge_states": [{"charge": "+2", "formation_energy_eV": {"HSE06": -0.09, "HISS": -0.58, "r²SCAN": 1.28}, "in_HSE06": {"net_spin_moment_mu_B": 0, "atoms": [{"atom": "Al192", "bonds_angstrom": {"O197": 1.702, "O155": 1.774, "O159": 1.798, "O214": 1.86}, "bond_angles_degrees": [100.7, 108.7, 109.0, 110.1, 112.7, 114.8], "iao_charge": 1.36, "iao_charge_in_the_clean_stack": 1.37}, {"atom": "Ga145", "bonds_angstrom": {"N131": 1.87, "N130": 1.873, "N127": 1.875}, "bond_angles_degrees": [117.2, 118.5, 119.5], "iao_charge": 0.96, "iao_charge_in_the_clean_stack": 0.92}, {"atom": "Al212", "bonds_angstrom": {"O247": 1.671, "O249": 1.77, "O164": 1.821, "O161": 1.834}, "bond_angles_degrees": [94.9, 102.3, 107.6, 110.7, 111.3, 129.0], "iao_charge": 1.36, "iao_charge_in_the_clean_stack": 1.32}, {"atom": "O247", "bonds_angstrom": {"Al170": 1.662, "Al212": 1.671}, "bond_angles_degrees": [147.5], "iao_charge": -0.96, "iao_charge_in_the_clean_stack": -0.92}, {"atom": "Al265", "bonds_angstrom": {"O244": 1.724, "O201": 1.729, "O161": 1.823, "O157": 1.879}, "bond_angles_degrees": [95.0, 103.5, 107.5, 113.4, 116.3, 120.2], "iao_charge": 1.38, "iao_charge_in_the_clean_stack": 1.38}], "distances_across_the_defect_angstrom": {"Ga145–Al212": 4.04, "Al192–Ga145": 4.21, "Al192–Al212": 5.13}, "new_bonds_angstrom": {"O157–Al265": 1.88, "Al192–O214": 1.86}, "broken_bonds_angstrom": {"O247–Al265": 3.34}, "largest_move_of_a_host_atom_angstrom": {"within 5 Å": 1.19, "beyond": 0.58}, "localised_orbitals": [{"eV": 3.86, "spin": "both", "filling": 0.0, "share_on_the_near_atoms": 0.47, "largest_shares": {"Ga145": 0.24, "N127": 0.05, "N130": 0.04, "N131": 0.04}}], "included_correction_for_periodic_images_eV": 0.45, "near_atoms_angstrom": {"Ga145": [0.04, -0.1, -2.12], "O249": [1.01, 0.83, 2.13], "Al212": [0.76, 2.24, 1.09], "O197": [-0.59, -1.39, 2.27], "O161": [-0.71, 2.69, 0.09], "O164": [2.19, 1.9, 0.02], "O159": [0.67, -2.86, 0.17], "Al192": [-0.84, -2.63, 1.12], "N127": [-1.75, -0.6, -2.34], "N131": [0.51, 1.69, -2.42], "N130": [1.39, -1.38, -2.32], "O155": [-2.23, -2.19, 0.11], "O201": [-2.16, 1.77, 2.07], "O156": [-3.46, 0.26, 0.21], "Ga146": [-0.82, 2.94, -1.78], "Ga141": [-3.1, 0.63, -1.66], "O163": [3.53, -0.63, 0.17], "Al265": [-2.1, 3.23, 1.14], "O247": [1.08, 3.51, 2.13], "O214": [-1.12, -4.09, 2.24], "O157": [-3.79, 3.29, 0.31], "O244": [-1.65, 4.72, 1.88], "Al170": [1.56, 5.09, 2.3]}}, "change of HSE06's formation energy in a cell of twice the area, eV": -0.08, "higher_forms_without_the_electronic_search": {"r²SCAN": [{"eV_higher": 0.17, "net_spin_moment_mu_B": 0, "new_bonds_angstrom": {"Al192–O214": 1.86}}, {"eV_higher": 0.94, "net_spin_moment_mu_B": 0, "new_bonds_angstrom": {"O157–Al265": 1.91, "Al172–O198": 2.03, "Al192–O214": 1.85, "Al192–O270": 1.91}, "broken_bonds_angstrom": {"O155–Al192": 2.66, "O247–Al265": 3.82}}]}}, {"charge": "+1", "formation_energy_eV": {"HSE06": 2.39, "HISS": 2.36, "r²SCAN": 3.09}, "in_HSE06": {"net_spin_moment_mu_B": 1, "atoms": [{"atom": "Al192", "bonds_angstrom": {"O197": 1.701, "O155": 1.772, "O159": 1.79, "O214": 1.875}, "bond_angles_degrees": [99.6, 108.4, 110.2, 110.8, 112.7, 114.1], "iao_charge": 1.36, "iao_charge_in_the_clean_stack": 1.37}, {"atom": "Ga145", "bonds_angstrom": {"N131": 1.983, "N130": 1.984, "N127": 1.991}, "bond_angles_degrees": [106.0, 107.4, 107.9], "iao_charge": 0.6, "iao_charge_in_the_clean_stack": 0.92}, {"atom": "Al212", "bonds_angstrom": {"O247": 1.682, "O249": 1.775, "O164": 1.821, "O161": 1.836}, "bond_angles_degrees": [95.8, 100.4, 105.0, 108.7, 112.5, 132.4], "iao_charge": 1.35, "iao_charge_in_the_clean_stack": 1.32}, {"atom": "O247", "bonds_angstrom": {"Al170": 1.661, "Al212": 1.682}, "bond_angles_degrees": [146.7], "iao_charge": -0.96, "iao_charge_in_the_clean_stack": -0.92}, {"atom": "Al265", "bonds_angstrom": {"O244": 1.73, "O201": 1.733, "O161": 1.809, "O157": 1.881}, "bond_angles_degrees": [95.7, 103.1, 108.0, 113.8, 116.2, 119.1], "iao_charge": 1.38, "iao_charge_in_the_clean_stack": 1.38}], "distances_across_the_defect_angstrom": {"Ga145–Al212": 3.6, "Al192–Ga145": 3.82, "Al192–Al212": 5.06}, "new_bonds_angstrom": {"O157–Al265": 1.88, "Al192–O214": 1.88}, "broken_bonds_angstrom": {"O247–Al265": 3.32}, "largest_move_of_a_host_atom_angstrom": {"within 5 Å": 1.16, "beyond": 0.54}, "hirshfeld_spins": {"Ga145": 0.5}, "hyperfine_couplings_MHz": [{"atom": "Ga145", "isotope": "Ga-69", "isotropic": 2941.5, "principal_values": [2839.0, 2839.5, 3146.1]}, {"atom": "N127", "isotope": "N-14", "isotropic": 33.9, "principal_values": [30.3, 30.4, 40.9]}, {"atom": "N130", "isotope": "N-14", "isotropic": 29.8, "principal_values": [26.6, 26.7, 36.1]}, {"atom": "N131", "isotope": "N-14", "isotropic": 29.0, "principal_values": [25.6, 25.7, 35.8]}], "localised_orbitals": [{"eV": 1.62, "spin": "up", "filling": 1.0, "share_on_the_near_atoms": 0.87, "largest_shares": {"Ga145": 0.49, "N127": 0.08, "N131": 0.08, "N130": 0.07}}, {"eV": 3.52, "spin": "down", "filling": 0.0, "share_on_the_near_atoms": 0.51, "largest_shares": {"Ga145": 0.25, "N127": 0.05, "N130": 0.04, "N131": 0.04}}], "included_correction_for_periodic_images_eV": 0.13, "near_atoms_angstrom": {"Ga145": [0.04, -0.07, -1.63], "O249": [1.02, 0.82, 2.13], "Al212": [0.75, 2.21, 1.06], "O197": [-0.57, -1.4, 2.28], "O161": [-0.71, 2.76, 0.09], "O164": [2.22, 1.93, 0.02], "Al192": [-0.83, -2.6, 1.11], "O159": [0.67, -2.9, 0.17], "N127": [-1.74, -0.6, -2.35], "N131": [0.51, 1.68, -2.42], "N130": [1.38, -1.36, -2.32], "O155": [-2.24, -2.2, 0.11], "O201": [-2.15, 1.78, 2.05], "O156": [-3.47, 0.26, 0.21], "Ga146": [-0.8, 2.93, -1.79], "Ga141": [-3.07, 0.62, -1.68], "O163": [3.53, -0.63, 0.17], "Al265": [-2.09, 3.25, 1.14], "O247": [1.07, 3.48, 2.12], "O214": [-1.13, -4.07, 2.23], "O157": [-3.79, 3.31, 0.32], "O244": [-1.66, 4.72, 1.94], "Al170": [1.54, 5.06, 2.29]}}, "change of HSE06's formation energy in a cell of twice the area, eV": -0.09, "higher_forms_without_the_electronic_search": {"r²SCAN": [{"eV_higher": 0.12, "net_spin_moment_mu_B": 1, "new_bonds_angstrom": {"Al192–O214": 1.87}}]}}, {"charge": "0", "formation_energy_eV": {"HSE06": 5.13, "HISS": 5.64, "r²SCAN": 5.28}, "in_HSE06": {"net_spin_moment_mu_B": 0, "atoms": [{"atom": "Al192", "bonds_angstrom": {"O197": 1.701, "O155": 1.766, "O159": 1.786, "O214": 1.882}, "bond_angles_degrees": [97.8, 106.2, 110.9, 111.9, 112.5, 115.9], "iao_charge": 1.36, "iao_charge_in_the_clean_stack": 1.37}, {"atom": "Ga145", "bonds_angstrom": {"N131": 2.083, "N130": 2.087, "N127": 2.1, "Al212": 2.729}, "bond_angles_degrees": [81.3, 98.4, 99.7, 99.7, 126.8, 134.2], "iao_charge": 0.37, "iao_charge_in_the_clean_stack": 0.92}, {"atom": "Al212", "bonds_angstrom": {"O249": 1.77, "O164": 1.801, "O161": 1.859, "O247": 1.951, "Ga145": 2.729}, "iao_charge": 1.16, "iao_charge_in_the_clean_stack": 1.32}], "distances_across_the_defect_angstrom": {"Ga145–Al212": 2.73, "Al192–Ga145": 3.69, "Al192–Al212": 4.53}, "new_bonds_angstrom": {"Ga145–Al212": 2.73, "Al192–O214": 1.88}, "largest_move_of_a_host_atom_angstrom": {"within 5 Å": 1.15, "beyond": 0.2}, "localised_orbitals": [{"eV": 1.74, "spin": "both", "filling": 1.0, "share_on_the_near_atoms": 0.88, "largest_shares": {"Ga145": 0.4, "Al212": 0.13, "N131": 0.09}}], "included_correction_for_periodic_images_eV": -0.02, "near_atoms_angstrom": {"Ga145": [0.07, 0.01, -1.35], "Al212": [0.68, 1.68, 0.72], "O249": [1.19, 0.64, 2.06], "O161": [-0.73, 2.66, 0.01], "O197": [-0.53, -1.41, 2.32], "N127": [-1.72, -0.56, -2.3], "Al192": [-0.82, -2.58, 1.12], "N130": [1.36, -1.34, -2.29], "O159": [0.66, -2.96, 0.2], "N131": [0.51, 1.73, -2.45], "O164": [2.31, 1.98, 0.01], "O155": [-2.26, -2.22, 0.15], "O201": [-2.01, 1.73, 2.15], "O156": [-3.41, 0.27, 0.23], "Ga141": [-3.06, 0.66, -1.66], "Ga146": [-0.84, 2.94, -1.82], "O163": [3.51, -0.66, 0.19], "O247": [0.57, 3.19, 1.95], "O214": [-1.12, -4.04, 2.25]}}, "change of HSE06's formation energy in a cell of twice the area, eV": 0.01, "higher_forms_without_the_electronic_search": {"HSE06": [{"eV_higher": 0.03, "net_spin_moment_mu_B": 0, "new_bonds_angstrom": {"Ga145–Al192": 2.59}}], "r²SCAN": [{"eV_higher": 0.07, "net_spin_moment_mu_B": 0, "new_bonds_angstrom": {"Ga145–Al192": 2.58}}, {"eV_higher": 0.17, "net_spin_moment_mu_B": 0, "new_bonds_angstrom": {"O157–Al265": 1.89, "Al192–O214": 1.9}, "broken_bonds_angstrom": {"O247–Al265": 3.23}}]}}], "agreement_of_the_functionals": {"formation_energies_of_one_sign": "2 of 3"}, "run_times": ["r²SCAN relaxation in our DFT code, 20 runs (274 to 275 atoms): 105 to 549 s each on 16 vCPUs (AMD EPYC, AMD EPYC 9755, Intel Xeon).", "search of the defect's forms with the learned potential PET-MAD, 2 runs (274 atoms): 197 to 377 s each on 16 vCPUs (AMD EPYC, Intel Xeon).", "r²SCAN single point with a search for lower states in our DFT code, 4 runs (274 to 275 atoms): 134 to 384 s each on 16 vCPUs (AMD EPYC, AMD EPYC 9755, Intel Xeon).", "r²SCAN rough single points on the proposed forms in our DFT code, 5 runs (274 atoms): 54 to 201 s each on 16 vCPUs (AMD EPYC, AMD EPYC 9755, AMD EPYC 9R45, Intel Xeon).", "relaxations with a learned potential, and not DFT, 6 runs (274 atoms): 7 to 17 s each on one shared H100.", "HSE06 relaxation in our DFT code, 4 runs (274 to 275 atoms): 405 to 845 s each on 16 vCPUs (AMD EPYC, Intel Xeon).", "HSE06 single point with a search for lower states in our DFT code (275 atoms): 43 s on one H200.", "HSE06 relaxation in our DFT code (274 atoms): 668 s on 32 vCPUs (AMD EPYC).", "HSE06 single point with a search for lower states in our DFT code, 6 runs (274 atoms): 639 to 4,946 s each on 32 vCPUs (AMD EPYC, Intel Xeon).", "HISS single point with a search for lower states in our DFT code, 3 runs (274 atoms): 932 to 1,502 s each on 32 vCPUs (AMD EPYC, Intel Xeon).", "HISS single point with a search for lower states in our DFT code (275 atoms): 75 s on one H100.", "TASK single point with a search for lower states in our DFT code, 4 runs (274 to 275 atoms): 131 to 632 s each on 16 vCPUs (AMD EPYC, Intel Xeon).", "HSE06 relaxation in our DFT code (550 atoms): 34 s on one H200.", "HSE06 relaxation in our DFT code, 3 runs (549 atoms): 42 to 100 s each on one H100."]}